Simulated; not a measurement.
{"formula": "K4Mn3F12", "space_group": "I4_1/amd", "property": "electric field gradients and quadrupole couplings", "method": {"name": "r²SCAN+U (U = 1.7 eV on Mn)", "program": "dft", "known_error": "In our tests on 74 crystals, none a known magnet or with a U, 83 quadrupole couplings lay typically 10% from the measured ones, but small ones can be far off, and in four salts with nearly degenerate d orbitals Fe's Mössbauer splittings were mostly 1.6 to 3 times too large."}, "notes": ["The gradients are for atoms at rest. Vzz is the tensor's principal value of largest size. A coupling is the size of eQVzz/h, for the isotope's tabulated quadrupole moment Q (Stone, IAEA, INDC(NDS)-0833, 2021). A site's number counts its element's sites in the structure's order.", "The gradients are those of the magnetic state, whose order, uneven filling of the orbitals or slight distortion can give a site a gradient or an asymmetry that the structure's symmetry forbids. Where it makes a site's atoms differ, the largest is given. An NQR line leaves out the hyperfine field of that order, which would split it.", "The remaining notes are on the crystal's structure and ground state.", "In our tests on five chlorides and bromides, the gap in r²SCAN with a U was up to 1.5 eV too narrow. We have tested no fluoride, whose gap may be several eV too narrow.", "r²SCAN+U can choose the wrong magnetic order, or give one to a crystal that really has none."], "caution": "The crystal's structure or ground state is in some doubt; see the notes after the results.", "structure": {"origin_choice": 2, "cell": {"a": 8.356, "c": 16.31}, "sites": [["K", "16f", 0.2756, 0, 0], ["Mn", "4a", 0, 0.75, 0.125], ["Mn", "8e", 0, 0.25, 0.1205], ["F", "8e", 0, 0.25, 0.0035], ["F", "8e", 0, 0.25, 0.2346], ["F", "16h", 0, 0.0025, 0.8789], ["F", "16h", 0, 0.0299, 0.6305]], "relaxed_in": "r²SCAN+U (U = 1.7 eV on Mn)", "starting_structure": "a measured one from the Crystallography Open Database"}, "values": {"sites": {"K": {"Vzz_1e21_V_per_m2": -0.6, "asymmetry": 0.19, "isotope": "39K", "quadrupole_coupling_size_MHz": 0.882, "highest_NQR_line_MHz": 0.443}, "Mn1": {"Vzz_1e21_V_per_m2": 3.14, "asymmetry": 0.0, "Vzz_axis": "along c (towards a neighbouring F)", "isotope": "55Mn", "quadrupole_coupling_size_MHz": 25.1, "highest_NQR_line_MHz": 7.53}, "Mn2": {"Vzz_1e21_V_per_m2": -5.04, "asymmetry": 0.05, "Vzz_axis": "at right angles to c", "isotope": "55Mn", "quadrupole_coupling_size_MHz": 40.2, "highest_NQR_line_MHz": 12.1}, "F1": {"Vzz_1e21_V_per_m2": 10.7, "asymmetry": 0.04}, "F2": {"Vzz_1e21_V_per_m2": 8.6, "asymmetry": 0.06}, "F3": {"Vzz_1e21_V_per_m2": 6.6, "asymmetry": 0.03}, "F4": {"Vzz_1e21_V_per_m2": 8.95, "asymmetry": 0.08}}}, "ground_state": {"method": "r²SCAN+U", "program": "dft", "energy_above_hull_meV_per_atom": 0, "magnetic_order": "antiferromagnetic"}, "notes_on_the_results": {"notes": ["By Löwdin's projections, Mn1's d orbitals hold 5.18 electrons, and dxy + dx²−y² − (dxz + dyz)/2 − dz² is +0.05, with z along the axis of Vzz; Mn2's d orbitals hold 4.91 electrons, and dxy + dx²−y² − (dxz + dyz)/2 − dz² is −0.50, with z along the axis of Vzz. These counts move charge from anions to cations, so they compare only between sites with like neighbours, and to about 0.03 electron. A positive imbalance makes Vzz more positive, but uneven p orbitals, which aren't counted, often outweigh it.", "The remaining notes are on the crystal's structure and ground state.", "The electrons with a U may settle in several states, and this is the lowest that a search found in this cell."]}, "run_times": {"this_property": ["r²SCAN+U single point with electric field gradients (38 atoms, 75 k-points, spin-polarised): 64 s on 16 vCPUs (AMD EPYC).", "r²SCAN+U single point (38 atoms, 75 k-points, spin-polarised): 78 s on 16 vCPUs (AMD EPYC).", "Together these used 38 vCPU-minutes."]}}